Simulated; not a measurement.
{"material": "an amorphous solid of 63.3% In₂O₃, 13.0% SnO₂, 23.7% ZnO by moles", "nominal_atomic_percent": {"In": 31.43, "O": 59.47, "Sn": 3.22, "Zn": 5.89}, "how_its_cells_were_made": "The learned potential PET-MAD-S 1.6 cooled 6 melts of about 102 atoms (starting temperature 3100 to 3400 K) at 69 to 210 K/ps, with its pressure corrected to DFT's, to 45% of their starting temperature, and then to 300 K in a few ps. VASP, in r²SCAN+rVV10 without spin, then relaxed each glass's atoms and volume at 0 K. Springs kept the hot anions from pairing. So fast a quench leaves more disorder than a real glass has, and the composition may really crystallise or unmix.", "cell": "Number 1 of 6. One cell's values scatter about the glass's.", "atoms_in_the_cell": {"In": 32, "O": 60, "Sn": 3, "Zn": 6}, "structure": {"method": "A learned potential's quench, last relaxed in r²SCAN+rVV10 by our DFT code.", "cubic_cell_side_angstrom": 10.924, "positions_angstrom": {"In": [[5.99, 3.44, 9.97], [1.32, 6.6, 1.35], [5.22, 9.72, 3.75], [10.51, 9.28, 10.44], [7.23, 6.11, 8.29], [6.45, 8.35, 0.2], [10.75, 2.03, 4.63], [8.26, 0.54, 0.09], [1.66, 9.85, 5.12], [8.94, 8.46, 2.73], [9.07, 3.42, 9.28], [2.65, 1.39, 9.95], [3.2, 3.93, 1.2], [10.74, 3.14, 1.15], [7.7, 0.3, 4.64], [10.03, 5.35, 3.51], [8.13, 3.62, 6.43], [2.68, 1.11, 2.52], [10.27, 7.83, 5.6], [6.72, 6.7, 4.93], [5.57, 5.86, 2.07], [3.94, 6.39, 9.71], [2.15, 9.38, 8.58], [4.59, 4.64, 6.91], [2.15, 6.65, 6.79], [1.41, 4.27, 9.26], [4.7, 9.24, 6.79], [2.46, 1.65, 6.43], [2.31, 4.57, 4.1], [10.17, 0.56, 7.78], [8.97, 5.85, 0.52], [5.85, 1.37, 7.19]], "O": [[1.4, 3.3, 5.5], [4.44, 7.78, 0.33], [3.61, 3.04, 3.28], [3.54, 7.85, 8.09], [0.97, 4.72, 2.44], [2.27, 8.07, 2.44], [3.41, 10.33, 10.13], [9.87, 2.61, 7.48], [6.99, 2.22, 5.44], [3.55, 8.79, 5.0], [5.42, 5.23, 8.77], [0.52, 0.59, 6.08], [0.68, 1.93, 2.69], [1.11, 8.5, 6.73], [7.34, 9.51, 3.5], [6.47, 8.06, 6.55], [9.37, 0.9, 3.61], [3.14, 10.67, 7.22], [5.98, 1.17, 3.23], [0.58, 5.67, 7.82], [6.92, 7.95, 9.17], [1.47, 10.65, 1.39], [0.56, 6.11, 5.05], [4.71, 1.85, 9.06], [6.04, 10.39, 8.16], [9.65, 3.85, 4.98], [4.45, 2.72, 6.05], [9.59, 7.44, 10.18], [5.0, 4.7, 0.44], [10.73, 9.22, 4.07], [1.85, 2.39, 8.31], [9.18, 7.91, 7.34], [5.7, 10.72, 5.56], [3.0, 5.13, 8.12], [9.75, 1.91, 10.62], [5.44, 7.48, 3.5], [6.44, 10.36, 0.31], [3.5, 5.78, 5.42], [0.62, 10.64, 9.16], [8.54, 10.68, 6.57], [6.85, 2.03, 0.31], [3.82, 1.84, 0.86], [10.24, 6.96, 1.97], [9.14, 4.29, 1.95], [6.18, 4.65, 3.69], [10.51, 4.62, 10.34], [9.44, 9.97, 1.21], [1.66, 2.95, 0.08], [7.15, 2.76, 8.2], [6.58, 5.18, 6.35], [2.35, 5.55, 10.78], [4.18, 10.31, 2.09], [7.36, 7.02, 1.47], [7.69, 4.85, 10.1], [8.73, 6.92, 4.34], [3.45, 5.64, 2.55], [1.52, 8.3, 10.58], [8.85, 10.32, 9.25], [8.96, 5.11, 7.7], [2.69, 0.61, 4.51]], "Sn": [[2.9, 9.25, 0.92], [7.74, 9.27, 7.8], [5.47, 2.84, 4.15]], "Zn": [[5.25, 0.09, 9.82], [10.92, 4.44, 6.43], [10.73, 10.89, 2.49], [3.47, 7.25, 3.78], [10.07, 6.61, 8.57], [5.54, 1.04, 1.38]]}}, "density": {"method": "The volume that VASP's r²SCAN+rVV10 gave after the learned potential's quench.", "known_error": "It was 4% from the measured density (root mean square) in 45 oxide glasses and dense films.", "g_per_cm3": 6.86}, "thermal_conductivity": {"method": "Calculated by the harmonic theory of Allen and Feldman, in r²SCAN+rVV10 without spin, by our plane-wave PAW DFT code. That relaxed the cell's atoms again at its volume, to 0.003 eV/Å, and found its force constants by perturbation theory, at 500 eV and Γ. They were interpolated to 4×4×4 wavevectors, with the long-ranged forces of the Born charges. A mode's diffusivity sums its couplings to the others by the heat flux, and we gave that sum's delta function a Gaussian's standard deviation of 0.98 meV, which is four spacings of the lower half of the modes. The modes have Bose–Einstein statistics, and the structure is frozen at every temperature. Anharmonicity, the long free paths of sound waves, any electrons' heat and a film's interfaces are left out.", "known_error": "It usually reads low, and it failed its check on films. For about 55 bulk oxide glasses at room temperature, it gave a median 0.8 of the measured value, and 0.65 to 1.1 for eight in ten. About a quarter of those were measured as diffusivities, which we multiplied by our own heat capacities. For 19 oxide and nitride films the median was 0.8 too, but that range was 0.5 to 1.6, and it predicted the changes between one laboratory's films no better than assuming none. In–Zn and In–Ga–Zn oxides read 0.45 to 0.75, and no oxide of Hf or Zr could be checked. Other temperatures are nearly unchecked, and the cold values can be much lower still, as Si₃N₄'s was at 100 K.", "at_300_k_w_per_m_k": 0.841, "along_x_y_and_z_at_300_k_w_per_m_k": [0.839, 0.841, 0.844], "by_temperature_w_per_m_k": {"100 K": 0.469, "150 K": 0.619, "200 K": 0.723, "250 K": 0.793, "300 K": 0.841, "400 K": 0.898, "500 K": 0.929, "600 K": 0.946}}, "dielectric_response": {"method": "Perturbation theory in r²SCAN+rVV10 by our DFT code, on a shifted 2×2×2 mesh, with the ions' part from the harmonic modes at Γ. One soft mode can dominate that part in a cell.", "known_error": "These weren't themselves checked against measurements. In 356 oxide cells both constants were a median 2% above those of a method in VASP, whose static constant erred by about 25% against measured oxides. That one was 1.6 to 1.8 times too high for five of nine films with much La or Zr, and only 0.4 to 0.6 of the four highest measured constants, those of Nb₂O₅, SrTa₂O₆, LaLuO₃ and a bismuth borate.", "electronic_dielectric_constant": 4.57, "static_dielectric_constant": 16.9, "mean_born_charges_e": {"In": 3.28, "O": -2.17, "Sn": 3.99, "Zn": 2.16}}, "notes_on_the_results": {"remarks": ["1 of the 6 melts showed Bragg peaks at first, and ended amorphous only when cooled again, faster."]}, "run_times": ["r²SCAN+rVV10 relaxation, perturbation theory with a field and Allen–Feldman sums in our DFT code (101 atoms): 704 s on 16 vCPUs (AMD EPYC)."]}